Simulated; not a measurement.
{"formula": "MgHBr", "space_group": "Pbca", "property": "refractive index and optical absorption", "method": {"name": "r²SCAN+rVV10 by independent particles, moved to HSE06's gap, without excitons, local fields, phonons or spin–orbit coupling", "program": "dft", "known_error": "In our tests on 54 crystals with direct gaps over 1.2 eV, it missed the refractive index measured below the gap by 3% on average, while Abbe numbers were about a quarter too high, and absorption near the edge was often only half the measured."}, "notes": ["Local fields would lower the index and the absorption most for light polarised perpendicular to its layers. In our tests on four layered semiconductors, that index less the one within the layers was 0.2 to 0.6 too high, so a large birefringence may be half the real one, and a small one many times too small or of the wrong sign.", "The onsets rest on HSE06's gap, which is too narrow in such halides, and leave out excitons, which lower a real edge and so take back part of that error. In our tests on five, that gap lay from 1.5 eV under the measured edge of absorption to 0.3 above it.", "Coordinates of k are in the reciprocal axes of the conventional cell.", "The remaining notes are on the crystal's structure and ground state.", "The gap in r²SCAN+rVV10 is typically 20 to 30% too narrow, by our tests."], "values": {"refractive_index_at_long_wavelengths": 1.85, "electronic_permittivity": 3.42, "refractive_index_at_589_nm": 1.89, "refractive_index_at_589_nm_by_polarisation": {"along a": 1.9, "along b": 1.89, "along c": 1.88}, "birefringence_at_long_wavelengths": 0.02, "birefringence_at_589_nm": 0.022, "abbe_number": 31, "onset_of_direct_absorption_at_1_per_μm_eV": 5.46, "onset_above_band_gap_eV": 0.27, "onset_of_direct_absorption_at_10_per_μm_eV": 5.85, "direct_absorption_at_589_nm_per_μm": 0, "efficiency_of_an_ideal_solar_cell_0.5_μm_thick_by_direct_absorption_percent": 0.0}, "structure": {"cell": {"a": 5.623, "b": 6.453, "c": 12.27}, "sites": [["Mg", "8c", 0.2084, 0.1318, 0.0431], ["H", "8c", 0.0769, 0.6416, 0.5466], ["Br", "8c", 0.0497, 0.5791, 0.8508]], "relaxed_in": "r²SCAN+rVV10", "starting_structure": "a calculated one from the Alexandria database"}, "ground_state": {"method": "r²SCAN+rVV10", "program": "dft", "energy_above_hull_meV_per_atom": 78, "magnetic_order": "none"}, "notes_on_the_results": {"notes": ["Every transition is moved up by 0.50 eV, which makes the least direct gap 5.39 eV, as in HSE06. The band gap in HSE06 is 5.19 eV, and without phonons nothing is absorbed between the two.", "The transition across r²SCAN+rVV10's least direct gap, at a point near k = (0.36, 0.25, 0.05), is weak: its Kane energy 2|p|²/m is 0.05 eV, as a mean over polarisations (0.00 along a, 0.14 along b and 0.02 along c). That is summed over the 2 transitions within about 0.03 eV of the lowest. The first transition at that point whose mean Kane energy is 1 eV or more lies 0.54 eV higher.", "Some polarisation reaches 1 per μm at 5.45 eV, and at 5.55 eV all of them do, a spread of 0.11 eV. By axis, it is first reached at 5.45 eV along a, 5.45 eV along b and 5.55 eV along c.", "Up to 12 eV, the mean ε₂, smoothed by 0.1 eV, has a peak of 6.8 at 8.5 eV."]}, "run_times": {"this_property": ["HSE06 single point with band energies (24 atoms, 18 k-points, bands at 8 k-points): 12 s on 16 vCPUs (AMD EPYC).", "r²SCAN+rVV10 single point with independent-particle optics (24 atoms, 48 k-points, 24-point k-mesh for the optics, 160 bands, k·p interpolation between the k-points): 98 s on 4 vCPUs (Intel Xeon).", "r²SCAN+rVV10 single point with independent-particle optics (24 atoms, 48 k-points, 1 k-point for the optics, 52 empty bands): 43 s on 4 vCPUs (Intel Xeon).", "Together these used 13 vCPU-minutes."]}}